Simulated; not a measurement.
{"material": "K(110) on Ta-ended Ta₂B(001) (CuAl₂ structure)", "family": "metal films on borides", "design": {"metal": "K(110)", "substrate": "Ta2B(001):Ta"}, "interface": "K(110) on Ta-ended Ta₂B(001) (CuAl₂ structure)", "metal_structure": "bcc", "model": "A clean film on a clean face, at 0 K. It is strained to a common cell with at least six of its atoms to a layer, and never to a smaller one or a multiple of that, even where the two lattices match, so it usually meets the face at many different sites. The work of adhesion is the work to part them, or twice the metal's surface energy if that is less. The contact angle follows from it by the Young–Dupré equation.", "method": "r²SCAN+rVV10 with PAW at 450 eV, in the DFT code. The learned potential PET-MAD searched for the face's reconstruction and the film's placing, and DFT relaxed the lowest that it found, with the ceramic's lower half held and the film's outer layers rigid. There is no dipole correction. Each material's crystal and surface energy, and an insulator's band edges, were calculated once beforehand, and aren't among this design's timed runs.", "check_against_measurements": {"summary": "The work of adhesion was compared with published wetting, mostly read at second hand (Samsonov 1973, Passerone 2006 and 2007, and others). Nearly all is of liquid drops, whose works were divided by 0.78, the median ratio of the liquids' measured tensions to the calculated surface energies. On 18 pairs, changes were 1.21 J/m² off, against 1.36 for predicting none. All 18 were calculated to wet fully, though 13 were measured at over 90°, perhaps on oxidised faces. Each value is then twice the metal's surface energy, whatever the substrate. With one disputed pair, Cu on TiB₂, the method is no better than predicting no change. The height is unchecked. Those pairs are all on TiB₂, ZrB₂ and HfB₂, so the other borides are unchecked, as are films of Sb, Bi and compounds.", "properties": {"work of adhesion": {"bar": "missed, with an error in a change of 1.21 J/m² where at most 0.45 was allowed, and 55% of signs right where 80% were needed", "least_change_taken_as_resolved": "1.3 J/m²"}}}, "warnings": ["This face's ending names its highest atoms, or an ionic crystal's highest cation, which needn't make up its whole outer plane."], "work_of_adhesion_J_per_m2": 0.26, "work_to_part_J_per_m2": 1.26, "work_to_part_before_sides_relax_J_per_m2": 1.28, "work_to_part_by_PET_MAD_J_per_m2": 0.75, "given_back_as_sides_relax_J_per_m2": {"film": 0.02, "ceramic": 0.0}, "contact_angle_degrees": 0, "metal_surface_energy_J_per_m2": 0.13, "ceramic_surface_energy_mean_of_both_faces_J_per_m2": 3.34, "first_layer_above_highest_ceramic_atom_angstrom": 3.21, "first_layer_to_nearest_ceramic_atom": {"K–Ta": {"least_angstrom": 3.41, "mean_angstrom": 3.58, "film_atoms": 7, "film_atoms_near_the_least": 6, "near_means_within_angstrom": 0.35}, "K–B": {"least_angstrom": 4.31, "mean_angstrom": 4.47, "film_atoms": 7, "film_atoms_near_the_least": 5, "near_means_within_angstrom": 0.35}}, "in_the_top_angstrom_of_a_cell_of_the_bare_face": "4 Ta", "area_angstrom2": 133.4, "film_principal_strains": [0.0231, -0.0627], "angle_as_laid_between_film_shortest_in_plane_bond_and_face_shortest_repeat_degrees": 21.8, "k_mesh": [3, 2, 1], "crystals": ["Ta₂B is indexed in I4/mcm, with a = 5.775 Å, c = 4.853 Å, as DFT relaxed it. It started from the Crystallography Open Database's entry 1511330, which PET-MAD relaxed first."], "structure_relaxed_by_PET_MAD": {"cell_angstrom": [[-11.55, 0.0, 0.0], [-5.775, -11.55, 0.0], [0.0, 0.0, 33.841]], "elements": ["Ta", "Ta", "Ta", "Ta", "Ta", "Ta", "Ta", "Ta", "Ta", "Ta", "Ta", "Ta", "Ta", "Ta", "Ta", "Ta", "B", "B", "B", "B", "B", "B", "B", "B", "Ta", "Ta", "Ta", "Ta", "Ta", "Ta", "Ta", "Ta", "Ta", "Ta", "Ta", "Ta", "Ta", "Ta", "Ta", "Ta", "B", "B", "B", "B", "B", "B", "B", "B", "Ta", "Ta", "Ta", "Ta", "Ta", "Ta", "Ta", "Ta", "Ta", "Ta", "Ta", "Ta", "Ta", "Ta", "Ta", "Ta", "B", "B", "B", "B", "B", "B", "B", "B", "Ta", "Ta", "Ta", "Ta", "Ta", "Ta", "Ta", "Ta", "Ta", "Ta", "Ta", "Ta", "Ta", "Ta", "Ta", "Ta", "B", "B", "B", "B", "B", "B", "B", "B", "K", "K", "K", "K", "K", "K", "K", "K", "K", "K", "K", "K", "K", "K", "K", "K", "K", "K", "K", "K", "K", "K", "K", "K", "K", "K", "K", "K"], "positions_angstrom": [[-6.765, -7.717, 13.426], [-12.494, -7.686, 13.409], [-12.497, -1.907, 13.429], [-6.753, -1.937, 13.427], [-10.563, -9.613, 13.434], [-4.836, -9.644, 13.412], [-4.805, -3.847, 13.434], [-10.604, -3.87, 13.421], [-9.613, -6.744, 13.379], [-3.857, -6.725, 13.431], [-3.834, -0.976, 13.424], [-9.638, -0.946, 13.404], [-7.709, -10.585, 13.376], [-13.467, -10.6, 13.427], [-13.455, -4.833, 13.408], [-7.72, -4.798, 13.419], [-8.664, -8.666, 12.241], [-14.44, -8.665, 12.325], [-2.881, -2.896, 12.292], [-8.672, -2.885, 12.277], [-11.546, -5.781, 12.245], [-5.782, -5.775, 12.313], [-5.769, -0.006, 12.316], [-11.553, -0.001, 12.247], [-9.65, -10.576, 11.03], [-15.412, -10.567, 11.031], [-3.872, -4.798, 11.038], [-9.64, -4.795, 11.024], [-6.751, -9.636, 11.017], [-12.534, -9.646, 11.036], [-12.531, -3.866, 11.026], [-6.754, -3.867, 11.032], [-7.68, -6.752, 11.027], [-13.466, -6.76, 11.03], [-1.913, -0.984, 11.026], [-7.68, -0.978, 11.034], [-10.576, -7.692, 11.018], [-4.792, -7.681, 11.038], [-4.797, -1.91, 11.035], [-10.572, -1.91, 11.027], [-11.553, -5.777, 9.843], [-5.772, -5.775, 9.825], [-5.776, -0.003, 9.823], [0.002, -0.001, 9.844], [-8.664, -8.665, 9.843], [-14.439, -8.664, 9.82], [-2.891, -2.892, 9.831], [-8.661, -2.887, 9.836], [-6.738, -7.7, 8.572], [-12.513, -7.7, 8.572], [-0.963, -1.925, 8.572], [-6.738, -1.925, 8.572], [-10.588, -9.626, 8.572], [-16.363, -9.626, 8.572], [-4.812, -3.85, 8.572], [-10.588, -3.85, 8.572], [-9.626, -6.738, 8.572], [-3.85, -6.738, 8.572], [-3.85, -0.963, 8.572], [-9.626, -0.963, 8.572], [-7.7, -10.588, 8.572], [-13.475, -10.588, 8.572], [-13.475, -4.812, 8.572], [-7.7, -4.812, 8.572], [-8.663, -8.662, 7.351], [-14.438, -8.662, 7.351], [-2.888, -2.887, 7.351], [-8.663, -2.887, 7.351], [-11.551, -5.775, 7.35], [-5.776, -5.775, 7.35], [-5.776, -0.0, 7.35], [-0.0, -0.0, 7.35], [-9.631, -10.583, 6.147], [-15.406, -10.583, 6.147], [-3.856, -4.808, 6.147], [-9.631, -4.808, 6.147], [-6.743, -9.63, 6.148], [-12.518, -9.63, 6.148], [-12.518, -3.855, 6.148], [-6.743, -3.855, 6.148], [-7.696, -6.743, 6.148], [-13.471, -6.743, 6.148], [-1.92, -0.968, 6.148], [-7.696, -0.968, 6.148], [-10.583, -7.696, 6.148], [-4.808, -7.696, 6.148], [-4.808, -1.921, 6.148], [-10.583, -1.921, 6.148], [-11.551, -5.776, 5.5], [-5.776, -5.776, 5.5], [-5.776, -0.001, 5.5], [-0.0, -0.001, 5.5], [-8.663, -8.663, 5.5], [-14.438, -8.663, 5.5], [-2.888, -2.887, 5.5], [-8.663, -2.887, 5.5], [-20.88, -2.307, 16.576], [-13.942, -3.442, 16.568], [-17.736, -5.705, 16.494], [-14.46, -8.718, 16.424], [-22.15, -6.595, 16.59], [-18.516, -10.532, 16.634], [-17.087, -0.28, 16.503], [-10.116, 0.406, 20.732], [-14.29, -1.24, 20.771], [-18.385, -2.93, 20.72], [-15.072, -6.21, 20.749], [-22.554, -4.5, 20.749], [-19.256, -7.83, 20.734], [-23.341, -9.486, 20.7], [-21.979, -2.128, 24.592], [-14.554, -3.778, 24.592], [-18.679, -5.428, 24.592], [-15.379, -8.728, 24.592], [-22.804, -7.078, 24.592], [-19.504, -10.379, 24.592], [-17.854, -0.478, 24.592], [-10.016, 0.347, 28.341], [-14.142, -1.303, 28.341], [-18.267, -2.953, 28.341], [-14.967, -6.253, 28.341], [-22.392, -4.603, 28.341], [-19.092, -7.904, 28.341], [-23.217, -9.554, 28.341]]}, "structure_relaxed_by_DFT": {"cell_angstrom": [[-11.55, 0.0, 0.0], [-5.775, -11.55, 0.0], [0.0, 0.0, 33.841]], "elements": ["Ta", "Ta", "Ta", "Ta", "Ta", "Ta", "Ta", "Ta", "Ta", "Ta", "Ta", "Ta", "Ta", "Ta", "Ta", "Ta", "B", "B", "B", "B", "B", "B", "B", "B", "Ta", "Ta", "Ta", "Ta", "Ta", "Ta", "Ta", "Ta", "Ta", "Ta", "Ta", "Ta", "Ta", "Ta", "Ta", "Ta", "B", "B", "B", "B", "B", "B", "B", "B", "Ta", "Ta", "Ta", "Ta", "Ta", "Ta", "Ta", "Ta", "Ta", "Ta", "Ta", "Ta", "Ta", "Ta", "Ta", "Ta", "B", "B", "B", "B", "B", "B", "B", "B", "Ta", "Ta", "Ta", "Ta", "Ta", "Ta", "Ta", "Ta", "Ta", "Ta", "Ta", "Ta", "Ta", "Ta", "Ta", "Ta", "B", "B", "B", "B", "B", "B", "B", "B", "K", "K", "K", "K", "K", "K", "K", "K", "K", "K", "K", "K", "K", "K", "K", "K", "K", "K", "K", "K", "K", "K", "K", "K", "K", "K", "K", "K"], "positions_angstrom": [[-6.739, -7.725, 13.38], [-12.499, -7.708, 13.372], [-12.495, -1.928, 13.379], [-6.736, -1.944, 13.38], [-10.588, -9.601, 13.384], [-4.833, -9.618, 13.374], [-4.818, -3.833, 13.381], [-10.607, -3.846, 13.376], [-9.604, -6.728, 13.346], [-3.846, -6.725, 13.38], [-3.833, -0.963, 13.376], [-9.621, -0.938, 13.364], [-7.721, -10.6, 13.341], [-13.483, -10.598, 13.378], [-13.476, -4.837, 13.366], [-7.723, -4.81, 13.371], [-8.664, -8.663, 12.211], [-14.44, -8.662, 12.231], [-2.883, -2.89, 12.232], [-8.67, -2.884, 12.228], [-11.549, -5.778, 12.215], [-5.78, -5.774, 12.247], [-5.772, -0.001, 12.246], [-11.552, 0.002, 12.215], [-9.632, -10.588, 10.981], [-15.403, -10.584, 10.981], [-3.856, -4.812, 10.986], [-9.628, -4.809, 10.979], [-6.739, -9.625, 10.975], [-12.515, -9.63, 10.985], [-12.516, -3.851, 10.981], [-6.739, -3.853, 10.983], [-7.695, -6.737, 10.981], [-13.475, -6.74, 10.981], [-1.923, -0.967, 10.98], [-7.696, -0.963, 10.985], [-10.588, -7.7, 10.976], [-4.811, -7.695, 10.985], [-4.812, -1.922, 10.985], [-10.586, -1.923, 10.981], [-11.552, -5.775, 9.815], [-5.774, -5.774, 9.806], [-5.776, -0.001, 9.806], [0.0, -0.0, 9.814], [-8.663, -8.663, 9.816], [-14.438, -8.663, 9.812], [-2.89, -2.889, 9.813], [-8.661, -2.886, 9.814], [-6.738, -7.7, 8.572], [-12.513, -7.7, 8.572], [-0.963, -1.925, 8.572], [-6.738, -1.925, 8.572], [-10.588, -9.626, 8.572], [-16.363, -9.626, 8.572], [-4.812, -3.85, 8.572], [-10.588, -3.85, 8.572], [-9.626, -6.738, 8.572], [-3.85, -6.738, 8.572], [-3.85, -0.963, 8.572], [-9.626, -0.963, 8.572], [-7.7, -10.588, 8.572], [-13.475, -10.588, 8.572], [-13.475, -4.812, 8.572], [-7.7, -4.812, 8.572], [-8.663, -8.662, 7.351], [-14.438, -8.662, 7.351], [-2.888, -2.887, 7.351], [-8.663, -2.887, 7.351], [-11.551, -5.775, 7.35], [-5.776, -5.775, 7.35], [-5.776, -0.0, 7.35], [-0.0, -0.0, 7.35], [-9.631, -10.583, 6.147], [-15.406, -10.583, 6.147], [-3.856, -4.808, 6.147], [-9.631, -4.808, 6.147], [-6.743, -9.63, 6.148], [-12.518, -9.63, 6.148], [-12.518, -3.855, 6.148], [-6.743, -3.855, 6.148], [-7.696, -6.743, 6.148], [-13.471, -6.743, 6.148], [-1.92, -0.968, 6.148], [-7.696, -0.968, 6.148], [-10.583, -7.696, 6.148], [-4.808, -7.696, 6.148], [-4.808, -1.921, 6.148], [-10.583, -1.921, 6.148], [-11.551, -5.776, 5.5], [-5.776, -5.776, 5.5], [-5.776, -0.001, 5.5], [-0.0, -0.001, 5.5], [-8.663, -8.663, 5.5], [-14.438, -8.663, 5.5], [-2.888, -2.887, 5.5], [-8.663, -2.887, 5.5], [-20.942, -2.325, 16.608], [-13.914, -3.425, 16.599], [-17.721, -5.624, 16.549], [-14.512, -8.69, 16.543], [-22.137, -6.836, 16.653], [-18.554, -10.409, 16.669], [-17.098, -0.19, 16.556], [-10.098, 0.382, 20.726], [-14.258, -1.22, 20.784], [-18.336, -2.935, 20.705], [-15.048, -6.219, 20.724], [-22.516, -4.515, 20.776], [-19.208, -7.839, 20.734], [-23.317, -9.49, 20.763], [-21.979, -2.116, 24.612], [-14.554, -3.766, 24.612], [-18.679, -5.417, 24.612], [-15.379, -8.717, 24.612], [-22.804, -7.067, 24.612], [-19.504, -10.367, 24.612], [-17.854, -0.466, 24.612], [-10.016, 0.359, 28.36], [-14.141, -1.291, 28.36], [-18.266, -2.942, 28.36], [-14.966, -6.242, 28.36], [-22.392, -4.592, 28.36], [-19.092, -7.892, 28.36], [-23.217, -9.542, 28.36]]}, "work_of_adhesion_is_capped": "The calculated work to part is larger than the metal's own work of cohesion, so the work of adhesion is the latter. The work to part is the interface's, and a margin of under about 0.1 J/m² doesn't settle which would break first.", "run_times": ["search of a film's placings with PET-MAD (124 atoms): 85 s on 16 vCPUs (AMD EPYC).", "r²SCAN+rVV10 relaxation of a slab, 5 runs (28 to 124 atoms): 35 to 533 s each on 16 vCPUs (Intel Xeon)."]}